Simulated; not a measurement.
{"formula": "Sr7Hf(BO3)6", "space_group": "R-3", "property": "core-level shift in X-ray photoemission", "of": {"line": "B 1s", "reference": "ZrB₂, in space group 191"}, "method": {"name": "r²SCAN without spin–orbit coupling, with a core electron taken out of one atom in a supercell of 64 atoms, and the valence electrons relaxed (ΔSCF). Our own script subtracts the reference crystal's result", "program": "VASP 6.6.1, with our DFT code and pydefect 0.10.1 for a charged supercell's images", "known_error": "In our tests on 16 lines of oxides with a gap, 11 shifts were 0.4 to 1.5 eV above the measured ones, by 1.1 on average, and the others, which were Ti's and those of the narrow-gap Bi₂O₂Se, were up to 0.8 below them."}, "notes": ["The hole leaves the supercell charged. The screening part includes a correction of +0.73 eV for its periodic images, with the electrons' permittivity of 3.0 that our DFT code gives in r²SCAN.", "Counted from the valence band's top, as the known error's measurements of such crystals are too, a shift tells as much of that top as of the atom's charge. Counted from the Fermi level, as most spectra are, the line would lie higher by up to that top's real distance from the conduction band. The top is r²SCAN's, whose error differs between kinds of state, so a small shift between two crystals with unlike tops may be the functional's.", "A positive shift is a higher binding energy than the reference's. The initial-state part is from the level's depth in the ground state, and the screening part is positive where the hole is screened less well than in the reference. Satellites, vibrations and surfaces are left out.", "The level's depth is from the crystal's own cell, and the screening part from two runs of the supercell with the same settings, with the hole and without. There the hole's atom is a species of its own, and the others may have softer PAW files.", "The reference was calculated at its measured structure.", "The remaining notes are on the crystal's structure and ground state.", "The gap in r²SCAN is typically 20 to 30% too narrow, by our tests."], "values": {"binding_energy_from_the_valence_band_top_eV": 188.86, "binding_energy_shift_eV": 0.96, "initial_state_part_eV": -1.99, "screening_part_eV": 2.95, "counted_from": "the valence band's top", "reference_counted_from": "the Fermi level"}, "structure": {"cell": {"a": 12.497, "c": 9.413}, "sites": [["Sr", "3a", 0, 0, 0], ["Sr", "18f", 0.0406, 0.4628, 0.316], ["Hf", "3b", 0, 0, 0.5], ["B", "18f", 0.0553, 0.1988, 0.2429], ["O", "18f", 0.0067, 0.7428, 0.7992], ["O", "18f", 0.0399, 0.1561, 0.3844], ["O", "18f", 0.0475, 0.8669, 0.1581]], "relaxed_in": "r²SCAN", "starting_structure": "a calculated one from the Materials Cloud three-dimensional crystals database, as copied in the data set Massive Atomic Diversity"}, "ground_state": {"method": "r²SCAN", "program": "our DFT code", "energy_above_hull_meV_per_atom": 0, "magnetic_order": "none"}, "run_times": {"this_property": ["Our DFT code, r²SCAN DFPT permittivity and Born charges with their ground state (32 atoms, 3×3×3 k-mesh, further k-points of its own for the field's response): 23 s on 16 vCPUs (AMD EPYC).", "pydefect, image-charge correction: 2 s on 4 vCPUs (AMD EPYC).", "Its runs, timed or not, include those on its reference."]}}